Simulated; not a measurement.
{"formula": "Cs2UI2Br4", "space_group": "I4/mmm", "property": "refractive index and optical absorption", "method": {"name": "r²SCAN+U by independent particles, moved to HSE06's gap, without excitons, local fields, phonons or spin–orbit coupling", "program": "dft", "known_error": "We have no test on magnets, and in our tests on 54 other crystals with direct gaps over 1.2 eV, it missed the refractive index measured below the gap by 3% on average."}, "notes": ["Spin–orbit coupling, which is left out, splits a partly filled f shell, and may change the gap and this spectrum markedly.", "The onsets share the error of HSE06's gap. We have no test on such magnets, and in our tests on four magnetic dioxides of actinides HSE06 missed the measured gap by 0.3 eV on average.", "The remaining notes are on the crystal's structure and ground state.", "The ground state's moments on uranium are the spins alone, without the orbital moments that spin–orbit coupling brings. The real moments on uranium, and their order, may be quite different, or they may vanish.", "In our tests on UO₂, CeO₂ and CeF₃, the gap in r²SCAN+U was about 1 to 3 eV too narrow (against the measured gaps in Chen and Kaltsoyannis, J. Phys. Chem. C 126, 11426, 2022; Lukens et al., Chemical Science, 2023; and Itoh et al., Journal of Luminescence, 2009).", "With spin–orbit coupling a gap in r²SCAN+U is usually too narrow, so it needn't be nearer the real one than the gap without.", "r²SCAN+U can choose the wrong magnetic order, or give one to a crystal that really has none."], "caution": "The crystal's structure or ground state is in some doubt; see the notes after the results.", "values": {"refractive_index_at_long_wavelengths": 1.81, "electronic_permittivity": 3.27, "refractive_index_at_589_nm": 1.86, "refractive_index_at_589_nm_by_polarisation": {"across c": 1.85, "along c": 1.87}, "birefringence_at_long_wavelengths": 0.023, "birefringence_at_589_nm": 0.028, "abbe_number": 22, "onset_of_direct_absorption_at_1_per_μm_eV": 3.03, "onset_above_band_gap_eV": 0.04, "onset_of_direct_absorption_at_10_per_μm_eV": 5.0, "direct_absorption_at_589_nm_per_μm": 0, "efficiency_of_an_ideal_solar_cell_0.5_μm_thick_by_direct_absorption_percent": 2.6}, "structure": {"cell": {"a": 8.087, "c": 11.801}, "sites": [["Cs", "4d", 0, 0.5, 0.25], ["U", "2a", 0, 0, 0], ["I", "4e", 0, 0, 0.259], ["Br", "8h", 0.2421, 0.2421, 0]], "relaxed_in": "r²SCAN+U (U = 1 eV on uranium)", "starting_structure": "a calculated one from the Alexandria database"}, "ground_state": {"method": "r²SCAN+U", "program": "dft", "energy_above_hull_meV_per_atom": 1, "magnetic_order": "ferromagnetic", "kind_of_order_is_decided_in_this_method": false}, "notes_on_the_results": {"notes": ["Every transition is moved up by 1.29 eV, which makes the least direct gap 3.01 eV, as in HSE06. That is also its band gap, to within 0.02 eV.", "The transition across r²SCAN+U's least direct gap, at Γ, is forbidden or nearly so: its Kane energy 2|p|²/m is under 0.01 eV. The first transition at that point whose mean Kane energy is 1 eV or more lies 2.01 eV higher.", "The polarisations' onsets lie close together: their spread, from where one reaches 1 per μm to where all do, is 0.01 eV.", "Up to 10 eV, the mean ε₂, smoothed by 0.1 eV, has peaks of 1.9 at 5.3 eV, 3.1 at 6.3 eV, 2.7 at 7.2 eV and 4.5 at 8.4 eV.", "Sunlight (AM1.5G) offers 1.9 mA/cm² above the band gap of 2.99 eV, of which a film 500 nm thick on a mirror, with no reflection at its front, absorbs 1.1. With only the radiative loss of a perfect absorber with that gap, a film's efficiency would be 2.6%.", "In a magnet one shift for all transitions is crude, and those within an ion's own shell, which colour many such crystals, are missing. With uranium, spin–orbit coupling could lower the edge by anything from almost nothing to about 1.2 eV, and no value from this spectrum is corrected for that. If p, d or f levels of uranium and I form a band edge, spin–orbit coupling mixes them, which can brighten a weak or forbidden transition, though not one that parity forbids. r²SCAN+U misplaces the f levels of uranium, so the transitions from or to them are unreliable.", "The remaining notes are on the crystal's structure and ground state.", "The magnetic order is undecided, since the lowest states are too close to rank with confidence. The spins lie 8.1 Å or more apart and hardly couple, so they would be paramagnetic at all but the lowest temperatures."]}, "run_times": {"this_property": ["HSE06 single point with band energies, 2 runs (9 atoms, 16 k-points, bands at 2 k-points, spin-polarised): 3.2 to 3.7 min each on 16 vCPUs (Intel Xeon).", "PBEsol+U single point, 6 runs (9 atoms, 2×2×2 k-mesh, spin-polarised): 11 to 70 s each on 4 vCPUs (Intel Xeon), summing to 4.8 min.", "PBEsol+U search for the lowest filling of the orbitals (9 atoms, 2×2×2 k-mesh, spin-polarised, light settings): 4.0 min on 4 vCPUs (Intel Xeon).", "r²SCAN+U single point with independent-particle optics, 2 runs (9 atoms, 128 k-points, spin-polarised): 1.8 min (1 k-point for the optics, 33 empty bands) and 18 min (76 empty bands, k·p interpolation between the k-points) on 4 vCPUs (Intel Xeon).", "Together these used 3.7 vCPU-hours."]}}